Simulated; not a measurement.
{"formula": "Ti5MnFe4", "space_group": "P4/mmm", "property": "electron–phonon coupling and superconductivity", "method": {"name": "An attempt at harmonic phonons and their coupling to the electrons by linear response in r²SCAN, without spin–orbit coupling, and then at the isotropic Eliashberg equations, with an assumed μ* of 0.13, the conventional value (arXiv:cond-mat/9604124), which we take at the phonons' root mean square energy", "program": "dft", "known_error": "In our tests on 39 superconductors it gave 0.3 to 5.5 times the measured transition temperature, and typically 1.3 times, on 20 its λ was typically 1.5 times the value inferred from experiment, and a few metals that hardly superconduct, or don't, got transitions of up to 12 K."}, "notes": ["With an eighth of the points on the mesh for the Fermi surface, λ comes out within 1%. The full mesh's density of states is within 3% of the converged one. The phonons' own mesh wasn't refined. At q = (0, 0, 0.5), q = (0.5, 0, 0.5) and q = (0.5, 0.5, 0.5) in the reciprocal axes of the cell that is given, where a distortion would double the primitive cell, the phonons are merely interpolated, so an instability there could be missed.", "The remaining notes are on the crystal's structure and ground state.", "r²SCAN puts the magnetic metals Cr, Fe and Co too low in energy beside many of their compounds, so one that has been made can seem unstable, most of all where that element is among its competing phases.", "r²SCAN can give a metal moments that are too large, or that the real one lacks, and can choose the wrong order."], "caution": "Some of these results are doubtful; see the notes after them.", "values": {"electron_phonon_coupling_lambda": null, "superconducting_temperature_K": null}, "structure": {"cell": {"a": 2.942, "c": 14.763}, "sites": [["Ti", "1a", 0, 0, 0], ["Ti", "2g", 0, 0, 0.1996], ["Ti", "2g", 0, 0, 0.3992], ["Mn", "1d", 0.5, 0.5, 0.5], ["Fe", "2h", 0.5, 0.5, 0.099], ["Fe", "2h", 0.5, 0.5, 0.297]], "relaxed_in": "r²SCAN", "starting_structure": "a calculated one from the Open Quantum Materials Database"}, "ground_state": {"method": "r²SCAN", "program": "dft", "energy_above_hull_meV_per_atom": 7, "magnetic_order": "ferromagnetic", "kind_of_order_is_decided_in_this_method": false}, "notes_on_the_results": {"notes": ["No value is given. The ground state has moments, which a run in PBEsol didn't keep, and this calculation is of the crystal without them.", "The run's numbers follow all the same. They may be far off.", "The DFT code relaxed the crystal again in r²SCAN, where its volume is 0.4% smaller. Linear response gave its harmonic phonons and their coupling to the electrons, on a mesh that stands for a supercell 12 Å wide. The electrons' smearing of 0.4 eV, with which the phonons were calculated, can hide a weak charge-density wave. For the sums over the Fermi surface, the phonons and their coupling were interpolated onto a much denser mesh.", "Coupling: λ = 0.15, with 0.27 states per eV per atom at r²SCAN's Fermi level. The density of states is averaged over much less than 0.1 eV, and a mean over that range differs from it. The phonons that couple have a logarithmic mean of 25.4 meV and a root mean square of 29.0 meV, so λ⟨ω²⟩ = 124 meV². That product goes inversely as the mass of the atoms that move, so it weighs light atoms most, and compares the strength of scattering only between crystals of like masses. The highest phonon is 49.6 meV.", "Phonons under 28.3 meV give half of λ. By wavevector, the 28% of the zone that couples most strongly gives half. The three lowest of the 30 branches give 17%. By the atoms that move, Ti gives 0.07, Mn gives 0.02 and Fe gives 0.06.", "Transition: the isotropic Eliashberg equations give none down to 0.1 K with an assumed repulsion of μ* = 0.13, or even 0.10.", "The coupling makes the electrons 1 + λ = 1.15 times as heavy, and with that their heat capacity over the temperature is γ = 7.36 mJ/(mol K²) per formula unit. The bands alone give a plasma energy of E = 4.1 eV and a Fermi speed of v = 0.55 × 10⁶ m/s, in the mean over directions. With no isotropic transition, no gap, penetration depth or coherence length is given.", "The remaining notes are on the crystal's structure and ground state.", "The magnetic order is undecided, since the lowest states are too close to rank with confidence."]}, "run_times": {"this_property": ["r²SCAN single point, 2 runs (10 atoms): 6 s (64 k-points) and 17 s (676 k-points) on 4 vCPUs (Intel Xeon).", "r²SCAN relaxation (10 atoms, 324 k-points, 5 steps): 19 s on 4 vCPUs (Intel Xeon).", "r²SCAN DFPT electron–phonon coupling with its ground state, Boltzmann resistivity and Eliashberg equations (10 atoms, 432 k-points, 16-point q-mesh, 8,192-point fine k- and q-mesh): 25 min on 60 vCPUs (Intel Xeon).", "Together these used 25 vCPU-hours."]}}